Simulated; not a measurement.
{"formula": "TbNi9In2", "space_group": "P4/mbm", "property": "Bader charges", "method": {"name": "r²SCAN, with Bader's analysis of the density", "program": "our DFT code", "known_error": "In our tests on ten compounds of lanthanides with 4f in the core, our DFT code's charge on the lanthanide was 0.03 to 0.08 e higher than VASP's, and no other element's differed by more."}, "notes": ["Sites are numbered by element in the order of the structure's list, and are given only where an element's atoms differ by 0.05 e or more.", "A Bader charge is not an oxidation state: in a salt it's usually smaller, and in an alloy it also counts how the atoms share the space.", "Our own script averages the atoms' charges, and gives any maximum of the density on a bond between two like atoms of a non-metal or metalloid to those atoms.", "Electrons between the atoms, as in an electride, count as an atom's unless the density has a maximum there.", "The remaining notes are on the crystal's structure and ground state.", "Tb is calculated as trivalent, with its 4f electrons held in the core, so their moment and levels are left out. Its PAW file is pslibrary's, regenerated with an added f projector that was set by agreement with VASP.", "r²SCAN can give a metal moments that are too large, or that the real one lacks, and can choose the wrong order."], "values": {"mean_charges_e": {"Tb": 1.62, "Ni": -0.27, "In": 0.4}, "charges_of_unlike_sites_e": {"Ni1": -0.16, "Ni2": -0.22, "Ni3": -0.34}, "mean_basin_volumes_Å3": {"Tb": 16.0, "Ni": 12.5, "In": 16.1}}, "structure": {"cell": {"a": 8.144, "c": 4.843}, "sites": [["Tb", "2a", 0, 0, 0], ["Ni", "2c", 0, 0.5, 0.5], ["Ni", "8j", 0.0645, 0.2064, 0.5], ["Ni", "8k", 0.1762, 0.6762, 0.2521], ["In", "4g", 0.3753, 0.8753, 0]], "relaxed_in": "r²SCAN", "starting_structure": "a calculated one from the Materials Project"}, "ground_state": {"method": "r²SCAN", "program": "our DFT code", "energy_above_hull_meV_per_atom": 6, "magnetic_order_without_4f_moments": "antiferromagnetic"}, "run_times": {"this_property": ["Our DFT code, r²SCAN single point with Bader charges (48 atoms, 150 k-points, spin-polarised): 5.8 min on 16 vCPUs (Intel Xeon)."]}}